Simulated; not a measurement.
{"formula": "Bi2O2(SeO3)", "space_group": "Aem2", "property": "Seebeck coefficient against doping and temperature", "of": {"carriers": "holes"}, "method": {"name": "Boltzmann equation at a constant relaxation time, on r²SCAN's bands with spin–orbit coupling and without rVV10", "program": "The DFT code and BoltzTraP2 26.3.1", "known_error": "In our only tests with gaps over 1 eV in r²SCAN, on three oxides and TiCoSb, whose gaps reach 2.2 eV, it fell short of all 14 measured coefficients, typically by a third. Our checks add no k-points between the lines that a note describes, so a value can occasionally be off by several times what they show, above all where many bands cross near an edge, as in a supercell."}, "notes": ["Each mass is that of one parabolic band with as many holes and the same conductivity or Seebeck coefficient.", "The values without an axis are for grains of all orientations side by side.", "While one sign of carrier conducts, the coefficient depends on how the relaxation time changes with energy, and not on its length. The second set of values has scattering in proportion to the density of states, which in doped crystals missed measurements by more, nearly always falling short, and sometimes had the wrong sign.", "The highest power factor is sought among the dopings of 10¹⁷ to 10²¹ per cm³ that give the coefficient the carriers' own sign, and leave the Fermi level within 0.5 eV of the gap.", "Doping only moves the Fermi level in the static crystal's bands, which is crude at 10²¹ per cm³. Phonon drag and polarons are left out, and whether the crystal can be so doped or so heated isn't calculated.", "The remaining notes are on the crystal's structure and ground state.", "Without spin–orbit coupling, a wide gap in r²SCAN+rVV10 of an oxide of Bi is typically within about 10% of the measured edge of absorption.", "With spin–orbit coupling a gap in r²SCAN+rVV10 is usually too narrow, so it needn't be nearer the real one than the gap without."], "caution": "The crystal's structure or ground state is in some doubt; see the notes after the results.", "structure": {"cell": {"a": 11.324, "b": 16.244, "c": 5.475}, "sites": [["Bi", "4c", 0.1193, 0.25, 0], ["Bi", "4c", 0.379, 0.25, 0.4682], ["Bi", "8d", 0.1113, 0.0851, 0.4653], ["Se", "8d", 0.3599, 0.0852, 0.9533], ["O", "4a", 0, 0, 0.2499], ["O", "4c", 0.2045, 0.25, 0.3635], ["O", "8d", 0.0109, 0.1625, 0.1958], ["O", "8d", 0.2301, 0.0548, 0.0796], ["O", "8d", 0.3029, 0.1565, 0.7525], ["O", "8d", 0.4221, 0.1452, 0.1732]], "relaxed_in": "r²SCAN+rVV10", "starting_structure": "a measured one from the Crystallography Open Database"}, "values": {"net_doping_per_cm3": [1e+18, 1e+19, 1e+20, 1e+21], "seebeck_coefficient_microvolt_per_K": {"300 K": [622, 424, 228, 53], "600 K": [688, 489, 291, 100], "900 K": [730, 531, 333, 140]}, "seebeck_coefficient_with_scattering_by_density_of_states_microvolt_per_K": {"300 K": [588, 389, 192, 16], "600 K": [650, 451, 253, 58], "900 K": [691, 492, 294, 96]}, "seebeck_coefficient_by_axis_microvolt_per_K": {"a": {"300 K": [603, 405, 207, 6], "600 K": [657, 459, 260, 63], "900 K": [704, 506, 308, 117]}, "b": {"300 K": [625, 427, 231, 57], "600 K": [688, 490, 292, 97], "900 K": [726, 528, 330, 133]}, "c": {"300 K": [669, 470, 274, 97], "600 K": [733, 534, 336, 138], "900 K": [764, 565, 367, 168]}}, "conductivity_over_relaxation_time_1e18_per_ohm_m_s": {"300 K": [0.012, 0.12, 1.2, 8.1], "600 K": [0.0082, 0.082, 0.8, 5.8], "900 K": [0.0055, 0.055, 0.54, 4.2]}, "conductivity_over_relaxation_time_by_axis_1e18_per_ohm_m_s": {"a": {"300 K": [0.015, 0.15, 1.4, 6.8], "600 K": [0.0084, 0.084, 0.79, 4.6], "900 K": [0.0049, 0.049, 0.47, 3.3]}, "b": {"300 K": [0.015, 0.15, 1.5, 11], "600 K": [0.011, 0.11, 1.1, 7.8], "900 K": [0.0073, 0.073, 0.71, 5.5]}, "c": {"300 K": [0.0053, 0.053, 0.55, 6.4], "600 K": [0.0054, 0.054, 0.54, 5.1], "900 K": [0.0044, 0.044, 0.44, 3.9]}}, "fermi_level_below_the_valence_band_top_eV": {"300 K": [-0.13, -0.07, -0.01, 0.1], "600 K": [-0.32, -0.2, -0.08, 0.07], "900 K": [-0.53, -0.35, -0.17, 0.03]}, "conductivity_mass_in_electron_masses": {"300 K": [2.4, 2.4, 2.4, 3.5], "600 K": [3.4, 3.4, 3.5, 4.8], "900 K": [5.1, 5.1, 5.2, 6.7]}, "seebeck_mass_in_electron_masses": {"300 K": [2.7, 2.7, 2.6, 1.8], "600 K": [2.2, 2.2, 2.2, 1.8], "900 K": [2.1, 2.1, 2.1, 1.8]}, "highest_power_factor_over_relaxation_time_1e10_W_per_m_K2_s": {"300 K": 6.6, "600 K": 8.8, "900 K": 9.3}, "doping_at_that_power_factor_per_cm3": {"300 K": 2e+20, "600 K": 3e+20, "900 K": 5e+20}, "seebeck_coefficient_at_that_power_factor_microvolt_per_K": {"300 K": 172, "600 K": 190, "900 K": 193}, "gap_of_these_bands_eV": 3.0}, "ground_state": {"method": "r²SCAN+rVV10", "program": "dft", "energy_above_hull_meV_per_atom": 0, "magnetic_order": "none"}, "notes_on_the_results": {"notes": ["The bands have a gap of 3.00 eV, against a gap of 3.35 eV without spin–orbit coupling.", "Within 0.3 eV of their top, the valence bands have maxima at the zone-boundary point k = (0.5, 1, 0) (one valley), at the zone-boundary point k = (0, 1, 0) (one valley, 0.21 eV lower), at the zone-boundary point k = (0.5, 0, 0) (one valley, with one spin, 0.26 eV lower), at a point near k = (0, 0.96, 0.26) (2 valleys, 0.27 eV lower) and further off at other points. Here k is in the reciprocal axes of the conventional cell. Valleys with a barrier of under 15 meV between them count as one. Where the coupling parts the spins, a valley that is named for a point may lie beside it. Where two bands cross, the interpolation can make the crossing look like a valley.", "The sums count the calculated bands' states within 1.2 eV of the band edges, with BoltzTraP2's limit on the Fermi function's argument (fd._FD_XMAX) set to 60. For the second set, our script finds the mean squared velocity at each energy in bins of 0.005 meV, on up to eight randomly shifted k-meshes.", "BoltzTraP2 interpolated the bands from 630 k-points that symmetry leaves distinct, and misses further points near the edges by about 1 meV. The crystal's lattice planes lie up to 11.3 Å apart, so each k-point near a band edge was put on a line of 16 across the zone, at right angles to those planes. As a check, the sums were repeated with lines of half as many, and with a Fourier series that is smoother from one line to the next, each time with other random shifts. That changes the given tables of Seebeck coefficients and conductivities by 1% or less, with a coefficient's size taken as at least 86 μV/K and at most 500.", "The remaining notes are on the crystal's structure and ground state.", "The ground state's band edges weren't searched for again with spin–orbit coupling, so its gap with that may be too wide."]}, "run_times": {"this_property": ["r²SCAN single point, 2 runs (32 atoms): 33 s (24 k-points) and 1.7 min (96 k-points) on 4 vCPUs (Intel Xeon 6975P-C).", "r²SCAN single point with band energies, 3 runs (32 atoms, 24 k-points): from 38 s (bands at 15 k-points) to 1.9 min (bands at 50 k-points) on 4 vCPUs, summing to 4.2 min.", "r²SCAN+SOC single point with band energies, 7 runs (32 atoms, 24 k-points): from 79 s (bands at 28 k-points) to 10 min (bands at 118 k-points) on 16 vCPUs, summing to 31 min.", "BoltzTraP2, band interpolation and Boltzmann transport, 3 runs (32 atoms, 44 bands): from 39 s to 47 s (both of those: 630 irreducible k-points) on 4 vCPUs (AMD EPYC), summing to 2.1 min.", "BoltzTraP2, band interpolation and search for valleys (32 atoms, 44 bands, 163 irreducible k-points): 3 s on 4 vCPUs (AMD EPYC).", "Together these used 8.9 vCPU-hours."]}}